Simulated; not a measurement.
{"material": "amorphous SiO₂/largely crystalline HfO₂ with an oxide layer of 75% Sc and 25% Sm", "family": "dipole layers between amorphous silica and largely crystalline hafnia", "design": {"dopant": "Sm", "codopant": "Sc", "share": 75}, "added_cations_1e14_per_cm2": {"Sc": 5.44, "Sm": 1.81}, "method": "Learned potentials made this structure. NEP89 quenched the two films, and PET-MAD relaxed them, and then, with every mass set to 25 u, melted the middle of the stack at 5000 K, held it at 3200 K for 4.5 ps, cooled it to 1400 K in 9 ps and then to 100 K, and relaxed it. r²SCAN in our DFT code at 500 eV (PAW, Γ point, dipole correction) then relaxed it for up to 12 steps, towards 0.12 eV/Å. Atoms tagged 0 stayed where the potentials put them, and those tagged 2 moved as one body. The undoped stacks' and crystalline oxides' values were calculated beforehand in our DFT code, with the same PAW files. A threshold shift is the vacuum step of a blank, which is the same stack with a layer of HfO₂, less this stack's. The learned potential is poor for open 4f shells, so it melted Y in place of Sm, and only the DFT relaxation tells the two apart. There Sm is trivalent, with its 4f electrons held in the core, so their levels are left out of the gap.", "check_against_measurements": "This method missed its check: for six elements, differences between mean shifts were 0.32 V off, where 0.25 was allowed and predicting no change gives 0.44. That supports a large change's direction, and not its size. The other quantities are unchecked. Measured with Sc alone, in other stacks: −0.05 V for a whole film of its oxide, with fixed charge taken out (Adachi et al., ECS Transactions 11(4), 157, 2007). No measured shift was compared for Sm.", "limits": "There is no silicon channel, gate metal or fixed charge, and the layer was put at the interface by hand. The potentials have no explicit long-range electrostatics. PET-MAD's energies favour large dipoles more than r²SCAN's do, so it probably exaggerates differences between layers. The slab's free faces can set its gap. The melt's height is fixed by an assumed volume for each oxide, which the added thickness mostly repeats.", "note": "This is one small glass. Its step scatters from glass to glass by 0.6 to 1.2 V, depending on the layer, so only the mean of many is a prediction. A state's shares are as our DFT code divides it among the atoms, and another division would give other shares.", "caution": "Some of these results are doubtful; see the notes after them.", "zero_of_the_shifts": "The blank only adds HfO₂ to HfO₂, which should shift nothing, yet its vacuum step lies 0.26 ± 0.05 V from that of the stack with no layer, for an unknown cause. So the zero of these shifts is unsure by about that much, and those from the blank were mostly more negative than the measured ones. This layer's mean shift is negative from the blank and positive from the stack with no layer, so the calculation doesn't show which way it moves a threshold.", "threshold_shift_of_all_cells_V": {"mean": -0.193, "standard_error": 0.064, "cells": 128, "mean_from_the_stack_with_no_layer": 0.072}, "r2SCAN": {"vacuum_step_hafnia_less_silica_eV": -0.741, "slab_gap_eV": 4.235, "highest_filled_state_shares": {"Si": 0.0, "O": 0.95, "Hf": 0.05, "Sc": 0.0, "Sm": 0.0}, "lowest_empty_state_shares": {"Si": 0.02, "O": 0.38, "Hf": 0.06, "Sc": 0.28, "Sm": 0.25}, "threshold_shift_V": 0.12, "largest_force_left_eV_per_angstrom": 0.069, "dopants": {"Sc": {"effective_coordination_number": 4.35, "oxygen_bond_angstrom": 2.028, "share_of_its_oxygens_on_Si": 0.59, "share_of_its_oxygens_on_Hf": 0.32}, "Sm": {"effective_coordination_number": 5.1, "oxygen_bond_angstrom": 2.327, "share_of_its_oxygens_on_Si": 0.27, "share_of_its_oxygens_on_Hf": 0.55}}, "Si_O_Si_bridges": 41, "oxygens_on_one_Si": 13, "O_O_bonds": 0}, "structure_from_the_learned_potentials": {"cell_angstrom": [10.5, 10.5, 29.0], "elements": "Si O O Si Si O O O O Si O O O Si O Si O Si O O O O Si O Si Si Si Si O O Si O O O Si Si Si Si O O O O Si O O O Si O O O O O O O O Si O O O O O O O O O Si O Si O Si O Si O O O Hf O O Hf O Hf Hf Hf O O Hf Hf O Hf O O O Hf O Hf O O O O O Hf Hf O O Hf O Hf O O O O O O Hf Hf O O Hf O O O O O Hf O Hf O O O Hf O Hf O O O Hf Hf O O Hf O O O O O O O O O Sc Sc O O O Sc O Sm Sc Sm Sc Sc O O O", "tags": "01111010111010101101110001110011001101001000010100111111110111100010000121221121212121122221121111212221221111211112212212112222221221121211212111111111111111111111", "positions_angstrom": [[6.169, 8.598, 8.485], [0.54, 10.282, 11.793], [9.771, 3.227, 9.567], [9.685, 9.98, 10.975], [5.831, 2.515, 13.077], [3.147, 6.063, 6.726], [3.361, 5.084, 10.683], [7.966, 6.501, 5.983], [5.605, 8.115, 9.947], [8.556, 4.262, 13.265], [7.448, 7.356, 15.617], [3.481, 0.656, 8.146], [9.818, 3.855, 14.128], [1.668, 5.991, 7.416], [6.188, 7.918, 12.594], [1.436, 3.488, 6.117], [1.284, 1.234, 13.82], [1.652, 2.484, 12.876], [7.749, 8.847, 8.676], [10.1, 7.118, 15.178], [4.952, 1.222, 10.168], [2.268, 7.162, 11.595], [9.06, 3.06, 6.463], [9.16, 4.525, 7.107], [2.323, 1.757, 8.333], [10.254, 3.942, 10.924], [4.606, 5.036, 11.694], [2.038, 6.092, 10.444], [2.502, 4.258, 5.104], [5.231, 5.897, 5.326], [8.779, 7.834, 9.407], [4.947, 3.349, 11.724], [0.892, 1.212, 8.855], [1.892, 6.64, 8.896], [6.438, 7.288, 11.106], [8.666, 6.322, 15.374], [6.396, 6.218, 6.47], [1.13, 10.186, 13.308], [6.425, 4.864, 7.407], [9.197, 1.808, 7.496], [7.973, 7.14, 10.637], [5.918, 7.503, 7.326], [6.14, 3.351, 6.83], [2.119, 2.193, 6.781], [5.834, 2.175, 7.9], [2.974, 2.747, 9.503], [3.899, 4.96, 5.753], [2.483, 9.348, 13.41], [10.445, 3.09, 5.522], [4.702, 3.563, 6.081], [0.014, 9.501, 14.271], [2.934, 1.892, 12.004], [0.714, 5.194, 10.655], [5.622, 10.303, 16.592], [5.899, 5.747, 11.1], [3.874, 2.258, 10.779], [5.093, 2.639, 14.514], [9.18, 0.695, 10.0], [7.493, 2.953, 5.948], [4.455, 5.509, 13.239], [8.452, 9.717, 11.952], [9.999, 8.684, 10.019], [0.52, 2.808, 11.776], [9.209, 6.753, 8.314], [0.376, 6.528, 6.496], [5.028, 0.92, 8.564], [8.94, 4.47, 11.715], [9.854, 1.72, 8.978], [5.696, 10.062, 8.064], [9.309, 6.097, 6.866], [1.32, 4.409, 7.477], [0.074, 8.699, 15.665], [7.33, 10.17, 22.078], [3.881, 3.539, 18.144], [2.077, 2.435, 23.844], [5.581, 3.806, 22.369], [9.126, 5.132, 16.339], [1.871, 4.243, 16.447], [3.832, 6.39, 23.472], [2.195, 8.79, 20.266], [2.08, 3.805, 22.371], [5.434, 10.047, 18.575], [9.08, 9.057, 22.371], [5.637, 1.038, 19.915], [5.583, 5.245, 23.895], [7.316, 2.22, 19.66], [0.395, 7.303, 19.846], [7.329, 7.645, 21.887], [0.332, 6.392, 23.472], [0.328, 7.644, 21.887], [9.08, 7.686, 23.844], [9.121, 6.287, 19.984], [2.024, 10.079, 18.66], [5.582, 10.495, 23.894], [2.033, 4.708, 18.463], [0.356, 0.726, 18.225], [2.132, 6.195, 20.025], [0.263, 3.516, 18.367], [2.077, 7.685, 23.846], [7.55, 0.764, 17.988], [2.08, 9.056, 22.373], [7.332, 6.391, 23.471], [3.825, 7.644, 21.888], [5.515, 8.742, 20.219], [0.33, 1.142, 23.469], [0.33, 10.169, 22.081], [0.312, 2.115, 19.775], [6.918, 3.266, 17.866], [7.37, 5.879, 18.266], [0.409, 6.033, 18.188], [0.326, 2.393, 21.885], [4.544, 7.831, 14.959], [2.053, 1.011, 20.092], [9.2, 4.917, 18.451], [7.299, 7.339, 19.764], [9.08, 10.495, 23.895], [3.824, 2.393, 21.885], [5.565, 4.848, 18.23], [0.332, 4.921, 22.082], [2.081, 10.494, 23.895], [2.137, 3.515, 20.172], [5.578, 2.436, 23.84], [5.477, 6.238, 19.787], [3.791, 7.358, 19.769], [2.083, 5.243, 23.896], [3.831, 1.142, 23.47], [9.078, 2.436, 23.84], [3.831, 4.92, 22.081], [5.578, 7.686, 23.843], [9.081, 3.807, 22.369], [7.234, 8.747, 18.276], [7.331, 1.143, 23.468], [3.83, 10.169, 22.081], [9.054, 1.045, 20.03], [5.442, 5.227, 16.067], [5.58, 9.057, 22.37], [3.848, 2.207, 19.739], [7.326, 2.396, 21.884], [5.61, 3.57, 20.141], [9.178, 10.026, 18.65], [9.082, 5.245, 23.895], [8.952, 8.791, 20.259], [7.331, 4.922, 22.079], [3.758, 8.706, 18.176], [3.729, 0.738, 18.285], [5.933, 1.048, 12.543], [8.007, 5.682, 13.968], [0.361, 8.789, 18.598], [2.054, 3.785, 13.735], [3.203, 7.56, 16.426], [7.331, 9.246, 16.248], [3.596, 6.129, 17.906], [2.336, 6.346, 14.896], [9.354, 9.28, 16.583], [0.707, 4.972, 15.098], [8.891, 3.594, 20.1], [3.653, 4.24, 15.225], [3.07, 7.517, 13.368], [6.577, 1.695, 16.145], [6.91, 9.927, 13.013], [5.887, 6.507, 14.528], [1.552, 8.735, 16.331], [7.234, 3.299, 13.283], [7.442, 0.128, 14.797]]}, "structure_after_r2SCAN": {"cell_angstrom": [10.5, 10.5, 29.0], "elements": "Si O O Si Si O O O O Si O O O Si O Si O Si O O O O Si O Si Si Si Si O O Si O O O Si Si Si Si O O O O Si O O O Si O O O O O O O O Si O O O O O O O O O Si O Si O Si O Si O O O Hf O O Hf O Hf Hf Hf O O Hf Hf O Hf O O O Hf O Hf O O O O O Hf Hf O O Hf O Hf O O O O O O Hf Hf O O Hf O O O O O Hf O Hf O O O Hf O Hf O O O Hf Hf O O Hf O O O O O O O O O Sc Sc O O O Sc O Sm Sc Sm Sc Sc O O O", "tags": "01111010111010101101110001110011001101001000010100111111110111100010000121221121212121122221121111212221221111211112212212112222221221121211212111111111111111111111", "positions_angstrom": [[6.169, 8.598, 8.485], [0.427, 10.301, 11.818], [9.731, 3.238, 9.524], [9.602, 9.973, 10.967], [5.641, 2.539, 13.046], [3.147, 6.063, 6.726], [3.193, 5.082, 10.695], [7.966, 6.501, 5.983], [5.56, 8.123, 9.919], [8.349, 4.296, 13.197], [7.17, 7.393, 15.523], [3.481, 0.656, 8.146], [9.602, 3.883, 14.057], [1.668, 5.991, 7.416], [6.06, 7.944, 12.55], [1.436, 3.488, 6.117], [1.163, 1.285, 13.814], [1.529, 2.517, 12.844], [7.749, 8.847, 8.676], [9.816, 7.205, 15.133], [4.896, 1.25, 10.16], [2.127, 7.214, 11.566], [9.06, 3.06, 6.463], [9.16, 4.525, 7.107], [2.323, 1.757, 8.333], [10.121, 3.966, 10.9], [4.446, 5.067, 11.684], [1.905, 6.113, 10.448], [2.502, 4.258, 5.104], [5.231, 5.897, 5.326], [8.738, 7.804, 9.423], [4.818, 3.384, 11.7], [0.892, 1.212, 8.855], [1.892, 6.64, 8.896], [6.345, 7.28, 11.093], [8.396, 6.382, 15.284], [6.396, 6.218, 6.47], [0.943, 10.23, 13.359], [6.425, 4.864, 7.407], [9.197, 1.808, 7.496], [7.88, 7.093, 10.611], [5.918, 7.503, 7.326], [6.14, 3.351, 6.83], [2.119, 2.193, 6.781], [5.834, 2.175, 7.9], [2.952, 2.783, 9.468], [3.899, 4.96, 5.753], [2.252, 9.339, 13.542], [10.445, 3.09, 5.522], [4.702, 3.563, 6.081], [-0.256, 9.63, 14.277], [2.815, 1.916, 11.966], [0.54, 5.264, 10.662], [5.327, 10.491, 16.49], [5.752, 5.757, 11.084], [3.795, 2.267, 10.765], [4.852, 2.648, 14.442], [9.158, 0.683, 9.967], [7.493, 2.953, 5.948], [4.257, 5.548, 13.21], [8.321, 9.719, 11.88], [9.946, 8.646, 10.065], [0.399, 2.836, 11.744], [9.209, 6.753, 8.314], [0.376, 6.528, 6.496], [5.028, 0.92, 8.564], [8.745, 4.424, 11.639], [9.854, 1.72, 8.978], [5.696, 10.062, 8.064], [9.309, 6.097, 6.866], [1.32, 4.409, 7.477], [-0.273, 8.79, 15.651], [6.899, 10.265, 21.99], [3.516, 3.619, 17.982], [1.645, 2.529, 23.756], [5.149, 3.901, 22.28], [8.757, 5.183, 16.262], [1.4, 4.307, 16.411], [3.401, 6.484, 23.383], [1.81, 8.896, 20.161], [1.649, 3.899, 22.283], [5.02, 10.17, 18.454], [8.648, 9.151, 22.283], [5.22, 1.154, 19.794], [5.152, 5.339, 23.807], [6.954, 2.29, 19.628], [-0.049, 7.366, 19.77], [6.897, 7.739, 21.799], [-0.099, 6.486, 23.383], [-0.104, 7.738, 21.799], [8.649, 7.78, 23.756], [8.676, 6.363, 19.915], [1.605, 10.156, 18.542], [5.151, 10.589, 23.806], [1.58, 4.821, 18.393], [-0.067, 0.814, 18.134], [1.719, 6.298, 19.934], [-0.174, 3.604, 18.314], [1.646, 7.779, 23.758], [7.206, 0.899, 17.971], [1.648, 9.15, 22.284], [6.901, 6.486, 23.382], [3.394, 7.738, 21.8], [5.094, 8.858, 20.123], [-0.101, 1.236, 23.381], [-0.101, 10.264, 21.993], [-0.091, 2.194, 19.697], [6.743, 3.461, 17.892], [6.952, 6.057, 18.179], [-0.04, 6.107, 18.126], [-0.105, 2.488, 21.797], [4.328, 7.843, 14.957], [1.648, 1.104, 19.981], [8.727, 4.977, 18.386], [6.875, 7.47, 19.686], [8.649, 10.589, 23.806], [3.392, 2.488, 21.797], [5.224, 4.933, 18.243], [-0.099, 5.015, 21.994], [1.65, 10.588, 23.807], [1.743, 3.611, 20.065], [5.146, 2.531, 23.752], [5.057, 6.34, 19.737], [3.376, 7.469, 19.686], [1.652, 5.338, 23.808], [3.399, 1.237, 23.381], [8.646, 2.531, 23.752], [3.399, 5.014, 21.993], [5.147, 7.78, 23.755], [8.649, 3.902, 22.281], [6.803, 8.869, 18.174], [6.9, 1.237, 23.379], [3.398, 10.264, 21.993], [8.675, 1.112, 20.006], [5.218, 5.234, 16.062], [5.148, 9.152, 22.282], [3.429, 2.296, 19.625], [6.894, 2.49, 21.796], [5.185, 3.669, 20.039], [8.77, 10.118, 18.589], [8.65, 5.339, 23.806], [8.497, 8.873, 20.174], [6.9, 5.016, 21.991], [3.395, 8.802, 18.067], [3.303, 0.834, 18.171], [5.784, 1.083, 12.499], [7.808, 5.742, 13.843], [-0.069, 8.88, 18.569], [1.877, 3.839, 13.69], [2.872, 7.66, 16.358], [6.924, 9.269, 16.154], [3.192, 6.208, 17.798], [2.068, 6.414, 14.854], [8.962, 9.327, 16.53], [0.458, 5.068, 14.964], [8.495, 3.68, 20.07], [3.37, 4.156, 15.406], [2.889, 7.529, 13.353], [6.504, 1.859, 16.026], [6.768, 9.943, 12.93], [5.63, 6.479, 14.524], [1.183, 8.842, 16.366], [7.035, 3.324, 13.322], [7.246, 0.118, 14.717]]}, "notes_on_the_results": {"known_limit": "Where our DFT code holds a lanthanide's 4f shell in the core, it uses pslibrary's PAW files with an added f projector. That projector was set by agreement with VASP, so a repeat in VASP isn't wholly independent. "}, "run_times": ["melt and quench of 2 cells with the learned potential PET-MAD, 64 runs (164 atoms): 2,531 to 5,647 s each on 4 vCPUs (AMD EPYC, Intel Xeon).", "r²SCAN relaxation in our DFT code, 128 runs (164 atoms): 131 to 772 s each on 16 vCPUs (AMD EPYC, Intel Xeon).", "HSE06 single point in our DFT code, 4 runs (164 atoms): 539 to 1,003 s each on 16 vCPUs (AMD EPYC, Intel Xeon)."]}